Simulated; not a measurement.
{"material": "amorphous Si₅₁H₄₉ at 1.760 g/cm³", "nominal_atomic_percent": {"H": 49.0, "Si": 51.0}, "how_its_cells_were_made": "Learned potentials (NEPs) cooled 6 melts of about 151 atoms (starting temperature 2200 to 2300 K) at 4.8 to 330 K/ps, at the stated density. Of several coolings of each, the amorphous one of lowest energy was annealed by the learned potential PET-MAD. The amorphous ones were 6 from NEP89. VASP, in r²SCAN+rVV10 without spin, then relaxed each glass's atoms at 0 K. Springs hindered gas molecules from forming while it was hot. The density is an input. So fast a quench leaves far more dangling bonds than a real film has, and the composition may really crystallise or unmix.", "cell": "Number 6 of 6. One cell's values scatter about the glass's.", "atoms_in_the_cell": {"H": 74, "Si": 77}, "structure": {"method": "A learned potential's quench, last relaxed in r²SCAN+rVV10 by our DFT code.", "cubic_cell_side_angstrom": 12.828, "positions_angstrom": {"H": [[2.56, 11.41, 7.92], [11.52, 10.8, 3.99], [9.34, 5.92, 3.59], [0.65, 5.08, 11.55], [1.04, 2.63, 3.12], [3.22, 1.7, 3.1], [11.13, 12.72, 4.99], [11.79, 12.22, 1.78], [10.12, 8.81, 9.72], [0.09, 10.21, 8.03], [1.34, 6.69, 0.39], [12.66, 3.52, 1.25], [1.59, 11.34, 3.96], [6.01, 0.78, 3.36], [7.59, 4.57, 2.99], [12.19, 5.68, 9.61], [1.51, 10.68, 9.92], [11.32, 5.57, 4.77], [0.33, 2.06, 6.18], [6.89, 11.96, 2.05], [0.05, 0.91, 9.47], [7.79, 3.06, 11.59], [8.39, 2.19, 3.09], [4.68, 2.52, 11.9], [9.41, 9.8, 7.64], [4.47, 0.12, 1.73], [1.87, 8.53, 1.83], [3.34, 2.55, 6.81], [1.71, 1.16, 4.89], [0.89, 10.64, 1.82], [10.77, 2.87, 11.21], [6.03, 4.25, 7.15], [9.8, 3.77, 5.03], [5.24, 4.36, 10.8], [7.99, 7.35, 7.32], [7.7, 4.51, 9.97], [5.08, 2.0, 1.36], [9.81, 7.63, 4.79], [1.44, 10.79, 6.11], [8.21, 10.04, 5.66], [10.44, 4.1, 2.48], [2.14, 2.66, 11.25], [9.05, 2.09, 10.11], [5.07, 3.5, 2.88], [4.64, 2.33, 9.87], [7.91, 8.02, 4.19], [0.04, 12.46, 7.15], [1.05, 7.0, 3.8], [10.1, 2.1, 8.24], [12.67, 6.09, 7.26], [2.57, 9.75, 4.24], [6.16, 1.21, 12.2], [11.57, 7.82, 8.45], [11.0, 4.84, 11.52], [2.92, 5.01, 12.34], [10.01, 11.1, 5.86], [0.04, 4.59, 3.24], [8.04, 2.66, 1.1], [2.61, 5.12, 3.84], [2.89, 2.33, 0.7], [2.63, 4.52, 1.83], [12.13, 3.28, 8.74], [8.17, 3.03, 6.55], [8.89, 0.93, 5.86], [4.16, 6.25, 4.01], [1.81, 0.92, 7.7], [3.18, 12.38, 4.56], [0.38, 9.25, 3.35], [9.06, 10.83, 2.65], [1.14, 7.13, 10.35], [7.0, 2.61, 8.16], [1.99, 3.15, 8.82], [0.76, 5.32, 5.43], [1.21, 8.08, 6.6]], "Si": [[7.12, 4.94, 4.36], [11.06, 1.65, 12.01], [7.5, 0.43, 6.11], [6.92, 7.19, 0.21], [2.34, 4.6, 8.94], [5.71, 9.4, 7.87], [2.93, 10.69, 9.17], [12.49, 4.67, 4.67], [9.01, 9.45, 12.64], [6.74, 7.21, 4.59], [11.14, 8.06, 5.3], [11.89, 2.69, 5.71], [10.95, 3.26, 7.83], [1.63, 11.72, 2.53], [9.96, 5.9, 11.51], [7.41, 3.55, 0.11], [6.88, 1.13, 8.25], [9.33, 9.93, 9.12], [12.69, 7.87, 3.53], [3.65, 4.83, 0.8], [11.22, 10.38, 5.39], [4.14, 12.69, 5.64], [4.79, 6.83, 1.15], [10.06, 11.95, 9.99], [4.45, 5.14, 9.81], [9.82, 9.02, 2.17], [2.17, 2.25, 4.01], [3.67, 11.76, 1.31], [5.79, 1.29, 4.75], [4.76, 7.48, 3.44], [7.32, 0.31, 11.96], [0.67, 11.29, 11.33], [11.22, 1.07, 4.1], [5.16, 10.59, 5.9], [11.42, 6.89, 7.3], [12.72, 0.51, 2.36], [4.49, 7.37, 10.43], [3.86, 8.35, 12.49], [6.86, 7.48, 10.63], [7.3, 11.11, 5.18], [9.93, 5.5, 2.3], [3.7, 9.02, 4.86], [6.16, 11.15, 11.45], [3.11, 5.47, 6.87], [2.6, 12.44, 12.14], [5.22, 10.09, 0.48], [1.68, 8.14, 0.41], [1.96, 1.84, 12.48], [8.51, 5.54, 0.48], [9.71, 5.31, 7.74], [12.74, 9.33, 12.3], [3.22, 1.16, 7.33], [5.25, 3.56, 4.37], [12.74, 2.14, 0.69], [7.1, 9.68, 9.82], [5.13, 3.09, 0.37], [10.82, 7.92, 12.37], [0.13, 11.02, 6.78], [11.38, 7.18, 1.72], [8.39, 0.77, 9.97], [12.07, 0.12, 10.45], [9.98, 11.51, 12.31], [8.69, 4.26, 5.89], [7.98, 11.82, 3.06], [8.43, 5.79, 9.73], [4.71, 1.06, 9.09], [0.72, 5.71, 10.2], [2.68, 7.76, 6.63], [9.21, 0.97, 2.81], [4.24, 12.09, 10.48], [11.34, 10.48, 1.0], [6.55, 7.39, 6.93], [9.26, 0.67, 0.42], [3.65, 8.58, 8.62], [5.35, 5.48, 7.66], [3.08, 4.2, 4.9], [7.31, 9.12, 1.44]]}}, "density": {"method": "It's an input.", "g_per_cm3": 1.76}, "pressure": {"method": "The static pressure at that density, in r²SCAN+rVV10 by our DFT code.", "known_error": "It was within 1.5 GPa of VASP's in 19 films. It depends on the quench, and isn't a prediction of a deposited film's stress.", "gpa": 1.8}, "thermal_conductivity": {"method": "Calculated by the harmonic theory of Allen and Feldman, in r²SCAN+rVV10 without spin, by our plane-wave PAW DFT code. That relaxed the cell's atoms again at its volume, to 0.003 eV/Å, and found its force constants by perturbation theory, at 500 eV and the k-point (¼, ¼, ¼). They were interpolated to 4×4×4 wavevectors. The long-ranged forces of the Born charges are left out in this cell, and the levels there are smeared by 0.05 eV. A mode's diffusivity sums its couplings to the others by the heat flux, and we gave that sum's delta function a Gaussian's standard deviation of 1.1 meV, which is four spacings of the lower half of the modes. The modes have Bose–Einstein statistics, and the structure is frozen at every temperature. Anharmonicity, the long free paths of sound waves, any electrons' heat and a film's interfaces are left out.", "known_error": "It failed its check, and can read far too low. For 17 films of silicon nitride, silicon and carbon at room temperature, it gave a median 0.7 of the measured value, and 0.4 to 1.0 for eight in ten. It told them apart no better than one constant does. Hydrogenated silicon came out at a third of the measured value, and a bulk diamond-like carbon at under a tenth. Three carbon films read 0.8 to 1.5 at room temperature, and 0.4 to 0.9 at 100 K.", "at_300_k_w_per_m_k": 0.426, "along_x_y_and_z_at_300_k_w_per_m_k": [0.451, 0.413, 0.415], "by_temperature_w_per_m_k": {"100 K": 0.273, "150 K": 0.337, "200 K": 0.378, "250 K": 0.407, "300 K": 0.426, "400 K": 0.451, "500 K": 0.464, "600 K": 0.473}, "notes_on_the_results": {"cautions": ["Its response to a field was very uneven, or off by over 10% by the program's estimate, so it was run again without the field."]}}, "run_times": ["r²SCAN+rVV10 relaxation, perturbation theory with a field and Allen–Feldman sums in our DFT code (151 atoms): 2,298 s on 16 vCPUs (AMD EPYC).", "r²SCAN+rVV10 relaxation, perturbation theory and Allen–Feldman sums in our DFT code (151 atoms): 2,502 s on 16 vCPUs (AMD EPYC)."]}